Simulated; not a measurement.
{"material": "Na(110) on Ti₅Si₃(10−10) (Mn₅Si₃ structure)", "family": "metal films on silicides and a germanide", "design": {"metal": "Na(110)", "substrate": "Ti5Si3(10-10)"}, "interface": "Na(110) on Ti₅Si₃(10−10) (Mn₅Si₃ structure)", "metal_structure": "bcc", "model": "A clean film on a clean face, at 0 K. It is strained to a common cell with at least six of its atoms to a layer, and never to a smaller one or a multiple of that, even where the two lattices match, so it usually meets the face at many different sites. The work of adhesion is the work to part them, or twice the metal's surface energy if that is less. The contact angle follows from it by the Young–Dupré equation.", "method": "r²SCAN+rVV10 with PAW at 450 eV, in the DFT code. The learned potential PET-MAD searched for the face's reconstruction and the film's placing, and DFT relaxed the lowest that it found, with the ceramic's lower half held and the film's outer layers rigid. There is no dipole correction. Each material's crystal and surface energy, and an insulator's band edges, were calculated once beforehand, and aren't among this design's timed runs.", "check_against_measurements": {"summary": "No measurement of wetting was found for these crystals, so the values are unchecked. On insulating oxides and halides, the same method's changes were 0.73 J/m² off, against 0.84 for predicting none.", "properties": {}}, "work_of_adhesion_J_per_m2": 0.53, "work_to_part_J_per_m2": 1.23, "work_to_part_before_sides_relax_J_per_m2": 1.28, "work_to_part_by_PET_MAD_J_per_m2": 1.09, "given_back_as_sides_relax_J_per_m2": {"film": 0.03, "ceramic": 0.02}, "contact_angle_degrees": 0, "metal_surface_energy_J_per_m2": 0.26, "ceramic_surface_energy_mean_of_both_faces_J_per_m2": 2.5, "first_layer_above_highest_ceramic_atom_angstrom": 2.39, "first_layer_to_nearest_ceramic_atom": {"Na–Si": {"least_angstrom": 2.95, "mean_angstrom": 3.06, "film_atoms": 6, "film_atoms_near_the_least": 6, "near_means_within_angstrom": 0.35}, "Na–Ti": {"least_angstrom": 3.1, "mean_angstrom": 3.24, "film_atoms": 6, "film_atoms_near_the_least": 6, "near_means_within_angstrom": 0.35}}, "in_the_top_angstrom_of_a_cell_of_the_bare_face": "2 Si and 4 Ti", "area_angstrom2": 75.8, "film_principal_strains": [0.0194, -0.0106], "angle_as_laid_between_film_shortest_in_plane_bond_and_face_shortest_repeat_degrees": 20.0, "k_mesh": [4, 3, 1], "crystals": ["Ti₅Si₃ is indexed in P63/mcm, with a = 7.432 Å, c = 5.100 Å, as DFT relaxed it. It started from the Crystallography Open Database's entry 1541130, which PET-MAD relaxed first."], "structure_relaxed_by_PET_MAD": {"cell_angstrom": [[-7.432, 0.0, 0.0], [0.0, -10.201, 0.0], [0.0, 0.0, 34.07]], "elements": ["Si", "Si", "Si", "Si", "Ti", "Ti", "Ti", "Ti", "Ti", "Ti", "Ti", "Ti", "Si", "Si", "Ti", "Ti", "Ti", "Ti", "Si", "Si", "Ti", "Ti", "Ti", "Ti", "Ti", "Ti", "Ti", "Ti", "Si", "Si", "Si", "Si", "Si", "Si", "Si", "Si", "Ti", "Ti", "Ti", "Ti", "Ti", "Ti", "Ti", "Ti", "Si", "Si", "Ti", "Ti", "Ti", "Ti", "Si", "Si", "Ti", "Ti", "Ti", "Ti", "Ti", "Ti", "Ti", "Ti", "Si", "Si", "Si", "Si", "Na", "Na", "Na", "Na", "Na", "Na", "Na", "Na", "Na", "Na", "Na", "Na", "Na", "Na", "Na", "Na", "Na", "Na", "Na", "Na", "Na", "Na", "Na", "Na"], "positions_angstrom": [[-5.969, -3.827, 5.5], [-5.969, -8.927, 5.5], [-1.464, -1.276, 5.5], [-1.464, -6.376, 5.5], [-3.716, -5.102, 5.896], [-3.716, -0.001, 5.896], [-3.718, -2.551, 5.88], [-3.718, -7.652, 5.88], [-6.492, -1.279, 6.388], [-6.492, -6.379, 6.388], [-0.942, -3.824, 6.388], [-0.942, -8.924, 6.388], [-4.537, -1.28, 8.013], [-4.537, -6.38, 8.013], [-5.578, -3.828, 8.05], [-5.578, -8.928, 8.05], [-1.857, -1.273, 8.05], [-1.857, -6.374, 8.05], [-2.897, -3.822, 8.013], [-2.897, -8.922, 8.013], [-0.925, -3.824, 9.636], [-0.925, -8.924, 9.636], [-6.508, -1.275, 9.636], [-6.508, -6.376, 9.636], [-3.716, -5.1, 10.157], [-3.716, -0.0, 10.157], [-3.716, -2.55, 10.16], [-3.716, -7.65, 10.16], [-1.457, -1.275, 10.553], [-1.457, -6.375, 10.553], [-5.974, -3.825, 10.553], [-5.974, -8.926, 10.553], [-2.258, -3.822, 11.934], [-2.266, -8.924, 11.938], [-5.172, -1.273, 11.942], [-5.168, -6.372, 11.939], [0.006, -5.099, 12.335], [-0.004, 0.002, 12.329], [0.004, -2.549, 12.346], [0.0, -7.649, 12.325], [-2.785, -1.272, 12.863], [-2.777, -6.378, 12.862], [-4.638, -3.825, 12.868], [-4.658, -8.923, 12.867], [-0.809, -1.252, 14.491], [-0.787, -6.387, 14.485], [-1.899, -3.821, 14.456], [-1.913, -8.925, 14.469], [-5.53, -1.281, 14.478], [-5.524, -6.375, 14.469], [-6.605, -3.839, 14.5], [-6.66, -8.92, 14.489], [-4.707, -3.826, 16.236], [-4.67, -8.927, 16.05], [-2.764, -1.266, 16.131], [-2.771, -6.366, 16.066], [-0.0, -5.117, 16.623], [-0.021, 0.019, 16.649], [-0.011, -2.551, 16.583], [-0.007, -7.648, 16.671], [-5.201, -1.251, 17.037], [-5.162, -6.41, 17.015], [-2.238, -3.823, 16.994], [-2.284, -8.899, 17.021], [-6.165, -5.501, 19.666], [-9.9, -5.928, 19.158], [-8.407, -9.051, 19.759], [-6.914, -12.308, 19.646], [-4.826, -8.972, 19.132], [-10.632, -12.307, 19.269], [-4.628, -3.88, 22.577], [-8.393, -3.97, 22.513], [-7.133, -7.322, 22.666], [-5.818, -10.66, 22.615], [-10.867, -7.342, 22.559], [-9.575, -10.777, 22.647], [-5.843, -5.631, 25.594], [-9.559, -5.631, 25.594], [-8.32, -9.031, 25.594], [-7.082, -12.432, 25.594], [-4.604, -9.031, 25.594], [-10.798, -12.432, 25.594], [-4.604, -3.931, 28.57], [-8.32, -3.931, 28.57], [-7.082, -7.331, 28.57], [-5.843, -10.732, 28.57], [-10.798, -7.331, 28.57], [-9.559, -10.732, 28.57]]}, "structure_relaxed_by_DFT": {"cell_angstrom": [[-7.432, 0.0, 0.0], [0.0, -10.201, 0.0], [0.0, 0.0, 34.07]], "elements": ["Si", "Si", "Si", "Si", "Ti", "Ti", "Ti", "Ti", "Ti", "Ti", "Ti", "Ti", "Si", "Si", "Ti", "Ti", "Ti", "Ti", "Si", "Si", "Ti", "Ti", "Ti", "Ti", "Ti", "Ti", "Ti", "Ti", "Si", "Si", "Si", "Si", "Si", "Si", "Si", "Si", "Ti", "Ti", "Ti", "Ti", "Ti", "Ti", "Ti", "Ti", "Si", "Si", "Ti", "Ti", "Ti", "Ti", "Si", "Si", "Ti", "Ti", "Ti", "Ti", "Ti", "Ti", "Ti", "Ti", "Si", "Si", "Si", "Si", "Na", "Na", "Na", "Na", "Na", "Na", "Na", "Na", "Na", "Na", "Na", "Na", "Na", "Na", "Na", "Na", "Na", "Na", "Na", "Na", "Na", "Na", "Na", "Na"], "positions_angstrom": [[-5.969, -3.827, 5.5], [-5.969, -8.927, 5.5], [-1.464, -1.276, 5.5], [-1.464, -6.376, 5.5], [-3.716, -5.102, 5.896], [-3.716, -0.001, 5.896], [-3.718, -2.551, 5.88], [-3.718, -7.652, 5.88], [-6.492, -1.279, 6.388], [-6.492, -6.379, 6.388], [-0.942, -3.824, 6.388], [-0.942, -8.924, 6.388], [-4.537, -1.28, 8.013], [-4.537, -6.38, 8.013], [-5.578, -3.828, 8.05], [-5.578, -8.928, 8.05], [-1.857, -1.273, 8.05], [-1.857, -6.374, 8.05], [-2.897, -3.822, 8.013], [-2.897, -8.922, 8.013], [-0.925, -3.824, 9.636], [-0.925, -8.924, 9.636], [-6.508, -1.275, 9.636], [-6.508, -6.376, 9.636], [-3.716, -5.1, 10.157], [-3.716, -0.0, 10.157], [-3.716, -2.55, 10.16], [-3.716, -7.65, 10.16], [-1.457, -1.275, 10.553], [-1.457, -6.375, 10.553], [-5.974, -3.825, 10.553], [-5.974, -8.926, 10.553], [-2.262, -3.825, 11.933], [-2.268, -8.926, 11.94], [-5.172, -1.277, 11.942], [-5.169, -6.373, 11.939], [0.001, -5.1, 12.331], [-0.004, -0.001, 12.324], [-0.0, -2.551, 12.342], [-0.002, -7.65, 12.319], [-2.795, -1.271, 12.854], [-2.788, -6.377, 12.851], [-4.636, -3.827, 12.869], [-4.651, -8.924, 12.857], [-0.825, -1.249, 14.47], [-0.804, -6.393, 14.467], [-1.878, -3.824, 14.44], [-1.899, -8.924, 14.46], [-5.561, -1.28, 14.464], [-5.552, -6.378, 14.454], [-6.607, -3.842, 14.484], [-6.652, -8.92, 14.467], [-4.711, -3.832, 16.2], [-4.664, -8.932, 16.012], [-2.792, -1.273, 16.079], [-2.791, -6.378, 16.03], [-0.019, -5.122, 16.6], [-0.019, 0.018, 16.615], [-0.032, -2.548, 16.564], [-0.015, -7.658, 16.634], [-5.224, -1.265, 17.017], [-5.19, -6.409, 16.99], [-2.242, -3.834, 16.958], [-2.276, -8.911, 16.998], [-6.159, -5.543, 19.638], [-9.916, -5.89, 19.154], [-8.446, -9.061, 19.708], [-6.799, -12.314, 19.605], [-4.842, -8.965, 19.105], [-10.536, -12.286, 19.24], [-4.631, -3.871, 22.552], [-8.395, -3.971, 22.468], [-7.142, -7.324, 22.639], [-5.811, -10.632, 22.583], [-10.872, -7.344, 22.516], [-9.575, -10.783, 22.633], [-5.847, -5.634, 25.559], [-9.563, -5.634, 25.559], [-8.324, -9.034, 25.559], [-7.085, -12.434, 25.559], [-4.608, -9.034, 25.559], [-10.801, -12.434, 25.559], [-4.608, -3.934, 28.535], [-8.324, -3.934, 28.535], [-7.085, -7.334, 28.535], [-5.847, -10.734, 28.535], [-10.801, -7.334, 28.535], [-9.563, -10.734, 28.535]]}, "work_of_adhesion_is_capped": "The calculated work to part is larger than the metal's own work of cohesion, so the work of adhesion is the latter. The work to part is the interface's, and a margin of under about 0.1 J/m² doesn't settle which would break first.", "run_times": ["search of a film's placings with PET-MAD (88 atoms): 52 s on 16 vCPUs (AMD EPYC).", "r²SCAN+rVV10 relaxation of a slab, 5 runs (24 to 88 atoms): 17 to 159 s each on 16 vCPUs (AMD EPYC)."]}